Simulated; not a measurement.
{"title": "Further dissociation, on bare Ir(111): first W(CO)₆ dissociates at its bond to CO; and in this step the fragment gives CO to the face", "sort": "further dissociation", "process": "Steps of this sort occur in chemical vapour and atomic layer deposition. These molecules and this surface are one of many combinations that were calculated for comparison, and need not be a working process.", "equation": "W(CO)₅* → W(CO)₄* + CO*", "notation": "A star marks what is bound to the surface. CO is carbonyl.", "surface": "bare Ir(111), carrying the product of W(CO)₆ → W(CO)₅* + CO*. Its W atom is bonded to three Ir of the face's own", "molecules": ["W(CO)₆, hexacarbonyltungsten"], "series": [{"series": "on several surfaces: first W(CO)₆ dissociates at its bond to CO; and in this step the fragment gives CO to the face", "what_changes": "the surface", "here": "bare Ir(111)"}, {"series": "on bare Ir(111): first WL₆ dissociates at its bond to L; and in this step the fragment gives L to the face", "what_changes": "the ligand L", "here": "CO"}, {"series": "on bare Ir(111): W(CO)₆ loses one CO after another, the first as it arrives from the gas", "what_changes": "the number of ligands already lost", "here": 1}], "method": {"slab": "The slab was cut from the bulk crystal, with 4 atomic layers. The lowest 2 are held at the bulk's places. The cell has r²SCAN+rVV10's own lattice constants. For this record DFT relaxed all but the 32 held atoms of the slab's 77 (Ir₆₄WC₆O₆), in a periodic cell of 10.84 by 10.84 Å at 120° (1.02 nm²) that is 25 Å high.", "dft": "Plane-wave PAW DFT in our DFT code, with a cutoff of 570 eV (around which the plane waves fade out), a 3×3 mesh of k-points shifted from Γ by 0.5 and 0.5 of a step, Gaussian smearing of 0.2 eV and a dipole correction. Structures were converged on r²SCAN+rVV10's own forces, to 0.03 eV/Å unless a doubt says otherwise, by our optimiser, in which a learned potential only chooses the next point. Each energy is then a single point with a search for lower electronic states, magnetic ones included. The values in rev-vdW-DF2 and RPBE are such single points on r²SCAN+rVV10's structures, and not those methods' own minima or saddles. RPBE has no dispersion term, so can put a state that dispersion binds, as it does a large adsorbed molecule, far too high.", "search": "Paths were searched with the potential PET-MAD (PET-MAD-S 1.6, learned from r²SCAN without spin), with D3(BJ) added. From 12 choices of reacting atoms it relaxed 190 poses with the bonds half made, tried to climb from 32 of them to saddles, and drove the bonds from 20 other starts, and found 10 paths, repeats included. The choices were of these sorts: towards an Ir atom bonded to one C, nine Ir and one W; towards an Ir atom bonded to nine Ir; towards an Ir atom bonded to nine Ir and one W. A second learned potential made 117 further searches for saddles. 2 of the lowest paths were then tried in DFT. The record gives one that runs downhill from the gas if there is one, and otherwise the lowest, preferring those without side reactions. A lower path, or another reaction altogether, may exist.", "zero_point_terms": "They are harmonic, from the vibrations of 9 atoms at and around the reacting bonds, with all the others held. Each is for r²SCAN+rVV10's own states, and needn't suit a method whose value is between others.", "warnings": "The optimiser's points go through the program's interface for dynamics, which can warn of a trajectory's energy whenever the search jumps to an unrelated structure. A real change of electronic state at a given structure shows against its single point, and is then listed as a doubt."}, "known_errors": ["This sort of step hasn't been checked against measurements. Where 17 of our saddles' energies from the gas were set against experiments, mostly for small molecules on silicon and metals, r²SCAN+rVV10 was off by 0.38 eV on average (70% of their mean size), and too low in 16. On the same structures the error was 0.30 eV (55%) in rev-vdW-DF2, 0.28 eV (51%) in RPBE.", "In 97 random steps of this kind, searched with one potential, a second search with twice the tries found a path more than 0.1 eV lower, or one with no barrier, in 16, where barriers averaged 0.9 eV. Three slower ones hadn't ended, and neither search can find a mechanism that wasn't among its routes.", "On our structures, mostly of non-metals, VASP's single points repeated 133 of r²SCAN+rVV10's barriers to 0.008 eV on average (1% of their mean size), and 159 reaction energies to 0.012 eV (1%). A finer k-mesh moved such values by under 0.01 eV on average (under 1%), and by 0.17 eV at most.", "Energies are electronic ones, extrapolated to no smearing, with no zero-point, thermal or entropy terms and no spin–orbit coupling. They hold for this slab and coverage, and the slab's size wasn't varied for this case."], "reacting_bonds": {"site_and_mechanism": "towards an Ir atom bonded to one C, nine Ir and one W", "bonds_to_break": ["W65–C66"]}, "outcome": "No barrier was found along this path. DFT followed it downhill to the reacted state. It starts 0.00 eV above the surface before the step. That took a rough scan of the bonds' lengths out of a shallow minimum, which rose by no more than 0.02 eV.", "values": [{"quantity": "barrier from the path's start to its end", "definition": "No saddle was found, in r²SCAN+rVV10. The other methods didn't test that.", "eV": {"r²SCAN+rVV10": 0.0}}, {"quantity": "reaction energy"}, {"quantity": "reaction energy to the lowest product found"}], "states": {"about": "All of these are r²SCAN+rVV10's, unless a key names another method. An atom's number is its place in the cell, and a bonded neighbour is any atom within about 1.3 times the sum of the covalent radii, which at a saddle can be a mere contact. Energies count from the surface before the step, with any arriving gas far away. Stiff vibrations are the harmonic ones above 1300 cm⁻¹, of the atoms around the reacting bonds alone. A d band's centre is taken from 10 eV below the Fermi level to 5 eV above. The dipole is the whole cell's, and is positive where its positive end is on top.", "in_order": [{"state": "the surface before the step", "is": "a minimum", "energy_eV": 0.0, "lengths_Å": {"W65–C66": 2.19}, "stiff_vibrations_per_cm": [1416, 1583, 1595, 1632, 1833], "bonded_neighbours_Å": {"W65": "C74 2.02, C76 2.03, C72 2.03, C70 2.19, C66 2.19, Ir54 2.63, Ir53 2.77, Ir49 2.77", "C66": "O67 1.17, Ir49 2.02, W65 2.19"}, "bader_charges_e": {"W65": 1.57, "C66": 0.77}, "work_function_eV": 5.78, "d_band_centres_from_the_fermi_level_eV": {"W65": -1.47}, "dipole_e_Å": -0.08}, {"state": "the path's start", "is": "a minimum", "energy_eV": 0.0, "lengths_Å": {"W65–C66": 2.19}}, {"state": "the path's end", "is": "a minimum", "energy_eV": -0.47, "lengths_Å": {"W65–C66": 3.36}, "stiff_vibrations_per_cm": [1396, 1558, 1583, 1625, 2030], "bonded_neighbours_Å": {"W65": "C76 1.97, C74 2.03, C72 2.04, C70 2.12, Ir54 2.59, Ir53 2.71, Ir58 2.82", "C66": "O67 1.15, Ir49 1.83"}, "bader_charges_e": {"W65": 1.53, "C66": 1.0}, "work_function_eV": 5.81, "dipole_e_Å": -0.1, "other_bonds_since_the_reactants": "Ir58–W65 formed, and Ir49–W65 parted"}]}, "structures": {"about": "Positions in Å of the reacting groups and the atoms that hold them, with the vacuum along +z. The slab is periodic in its plane, so two bonded atoms may be printed a cell apart. The minima and saddles are r²SCAN+rVV10's.", "the path's start": "Ir49 -0.05 6.24 12.78; W65 1.36 7.39 14.87; C66 -0.41 6.10 14.76; O67 -1.22 5.57 15.43", "the path's end": "Ir49 -0.04 6.28 12.87; W65 2.47 7.96 14.82; C66 -0.42 6.25 14.66; O67 -0.71 6.21 15.77"}, "run_times": ["search for the lowest product with the learned potential PET-MAD and D3(BJ), 2 runs (77 atoms): 303 to 360 s each on 16 vCPUs (AMD EPYC).", "first guesses at the step's saddles with the learned potential PET-MAD and D3(BJ), 2 runs (77 atoms): 447 to 503 s each on 16 vCPUs (AMD EPYC).", "relaxations with a learned potential, and not DFT, 2 runs (77 atoms): 27 to 65 s each on one shared H100.", "checks of the proposed structures with the learned potential PET-MAD and D3(BJ), 2 runs (77 atoms): 15 to 42 s each on 8 vCPUs (AMD EPYC, Intel Xeon).", "r²SCAN+rVV10 relaxation in our DFT code, with the learned potential PET-MAD choosing the steps, 10 runs (64 to 77 atoms): 95 to 670 s each on 16 vCPUs (AMD EPYC, AMD EPYC 9755, Intel Xeon, Intel Xeon 6975P-C).", "r²SCAN+rVV10 single point in our DFT code, with a search for lower electronic states, 12 runs (64 to 77 atoms): 545 to 3,027 s each on 16 vCPUs (AMD EPYC, Intel Xeon, Intel Xeon 6975P-C).", "r²SCAN+rVV10 relaxation of a molecule in our DFT code, with the learned potential PET-MAD choosing the steps (13 atoms): 55 s on 8 vCPUs (AMD EPYC).", "r²SCAN+rVV10 single point of a molecule in our DFT code, with a search for lower electronic states (13 atoms): 61 s on 8 vCPUs (AMD EPYC).", "search for the step's paths with the learned potential PET-MAD and D3(BJ) (77 atoms): 4,239 s on 16 vCPUs (AMD EPYC).", "searches for saddles and their ends with a learned potential, and not DFT, 2 runs (77 atoms): 22 to 134 s each on one shared H100.", "r²SCAN+rVV10 search for saddles and their ends in our DFT code, with the learned potential PET-MAD choosing the steps (77 atoms): 4,109 s on 16 vCPUs (AMD EPYC).", "rev-vdW-DF2 single point in our DFT code, with a search for lower electronic states, 3 runs (77 atoms): 356 to 1,318 s each on 16 vCPUs (AMD EPYC, AMD EPYC 9R45, Intel Xeon).", "RPBE single point in our DFT code, with a search for lower electronic states, 3 runs (77 atoms): 443 to 2,060 s each on 16 vCPUs (AMD EPYC, Intel Xeon).", "r²SCAN+rVV10 force constants by finite differences in our DFT code, 2 runs (77 atoms): 4,097 to 4,737 s each on 16 vCPUs (Intel Xeon)."]}